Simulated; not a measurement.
{"formula": "Ti3GeO8", "space_group": "C222", "property": "point defect", "of": {"defect": "interstitial H"}, "method": {"name": "r²SCAN supercell at one k-point, searched from several starting structures in PBEsol, corrected for its size, and set against HSE06's band edges", "program": "VASP 6.6.1, with our DFT code for the band edges and the permittivity, and pydefect 0.10.1 for the correction", "known_error": "This sort of defect wasn't checked systematically, but donors' levels deeper than 0.1 eV were 0.4 eV from measured ones on average, and anion vacancies' 0.6 eV; formation energies were 0.5 eV off for Schottky and Frenkel pairs, nearly all in halides, and a like calculation of neutral oxygen vacancies was 0.8 eV off."}, "notes": ["Charges from +1 to −1 were calculated, in a supercell of 72 atoms whose images lie 9.6 Å apart. There, at one mean-value k-point, away from Γ, VASP relaxed eleven defect structures with PBEsol, and then, with r²SCAN, the best at each charge that the defect held. A relaxation stops, often at its first step in the second functional, once it is predicted to gain under 4 meV more in the first or 8 meV in the second, and that gain is counted. One that runs out of steps may have up to 50 meV left. The size correction (after Kumagai and Oba) uses a static permittivity of 21 to 34 by axis.", "Only its likeliest places were calculated, so a lower one may have been missed. Only the nearest neighbours are listed, so longer bonds may be left out. In such a compound of Ti, HSE06's gap may be too wide as well as too narrow, and the levels' depths err with it. The edges' error also passes into the formation energies of charged states, and of those with a shallow or localised carrier.", "The remaining notes are on the crystal's structure and ground state.", "The gap in r²SCAN is typically 20 to 30% too narrow, by our tests."], "structure": {"cell": {"a": 5.296, "b": 9.565, "c": 5.297}, "sites": [["Ti", "2a", 0, 0, 0], ["Ti", "4k", 0.25, 0.25, 0.7498], ["Ge", "2c", 0.5, 0, 0.5], ["O", "4g", 0, 0.2047, 0], ["O", "4h", 0, 0.301, 0.5], ["O", "8l", 0.2472, 0.4593, 0.7456]], "relaxed_in": "r²SCAN", "starting_structure": "a calculated one from the Alexandria database"}, "values": {"host_band_gap_eV": 3.96, "stable_charges": [1, 0], "further_charges_may_be_stable": true, "transition_levels": [{"charges": "+1/0", "above_valence_band_eV": 3.7, "below_conduction_band_eV": 0.26, "kind": "electron localised at the defect"}], "formation_energy_with_fermi_level_at_valence_band_top_eV": {"+1": -2.38, "0": 1.31, "-1": 6.22}, "formation_energy_with_fermi_level_in_mid_gap_eV": -0.4, "growth_for_these_energies": {"favours_the_defect": "most", "chemical_potentials_from_elements_at_0_K_eV": {"H": -0.71}, "in_equilibrium_with": ["H₂ gas at 1000 K and 1 bar"]}, "unpaired_electrons": {"+1": 0, "0": 1}, "capture_of_a_carrier": {"charge_before": 0, "captures": "hole", "zero_phonon_line_eV": 3.7, "relaxation_energy_eV": 0.67, "mean_phonon_energy_meV": 91, "huang_rhys_factor": 7.4, "classical_barrier_to_nonradiative_capture_eV": 3.43, "emission_peak_if_radiative_eV": 3.03, "emission_width_at_300_K_eV": 0.6}}, "ground_state": {"method": "r²SCAN", "program": "our DFT code", "energy_above_hull_meV_per_atom": 30, "magnetic_order": "none"}, "notes_on_the_results": {"notes": ["Aligned by the mean electrostatic potential, HSE06's valence-band top lies 0.69 eV below r²SCAN's, and its conduction-band bottom 0.50 eV above r²SCAN's, whose gap is 2.77 eV with the supercell's settings. Unless it is said below, a deep level stays put while those edges move, so its depth changes by that edge's shift.", "At the level (+1/0) the electron is localised on a single Ti (one with 6 O neighbours). Its energy is taken from the orbital that it fills, in the distorted cell with that orbital empty, since r²SCAN would spread it out, and moves with the conduction-band bottom from r²SCAN to HSE06. It isn't known whether the defect can turn negative, since no starting structure put a second electron into the first one's distortion.", "At a charge of +1, it has 1 O at 0.98 Å. At a charge of 0 the defect has the localised electron. 73% of its orbital is on one Ti. The Ti's 6 bonds to O, of 1.90 to 2.21 Å, lengthen by between 0.01 and 0.09 Å.", "At a charge of 0 the defect can capture a hole from the valence-band top, which frees 3.70 eV. The atoms then move, by 0.9 amu^½ Å in mass-weighted distance, and give 0.67 eV to phonons, so the emission peaks at 3.03 eV. Of that relaxation, 0.28 eV is the correction for the cell's size, mostly for the ions' polarisation beyond it. The motion and its forces are only those within the cell. By the forces that set off that motion, the phonons' mean energy is 91 meV, and so the Huang–Rhys factor is 7.4. That makes the band 0.58 eV wide at half its height in the cold, and 0.60 eV at 300 K. The two states' parabolas cross 3.4 eV up, which is the classical barrier to capture without light. Any error in HSE06's gap passes into these energies. Stiff modes rule the phonons' mean energy, so the Huang–Rhys factor is a lower bound. The hole is taken from its band's edge, though by this method it first traps itself in this crystal, by 0.54 eV, which would lower the zero-phonon line by as much. In our tests in GaN, this method's emission peaks were 0.15 to 0.9 eV too low.", "H₂ is taken as no richer than at 1000 K and 1 bar, and all else is at 0 K. Steam and hydrogen's other gaseous compounds are counted only as solids at 0 K, so in a crystal that hydrogen reduces easily the true formation energy is higher. With the Fermi level less than 2.38 eV above the valence-band top its energy is below zero, so it would form until it had pushed the Fermi level back."]}, "run_times": {"this_property": ["Our DFT code, r²SCAN single point (12 atoms, 72 k-points): 13 s on 4 vCPUs (Intel Xeon Platinum 8259CL).", "Our DFT code, HSE06 single point with band energies (12 atoms, 90 k-points, bands at 4 k-points): 68 s on 16 vCPUs (AMD EPYC).", "Our DFT code, r²SCAN single point with band energies (12 atoms, 162 k-points, bands at 4 k-points): 10 s on 4 vCPUs (AMD EPYC 9R45).", "Our DFT code, r²SCAN DFPT Γ-point phonons, permittivity and Born charges with their ground state (12 atoms, 5×5×5 k-mesh, further k-points of its own for the field's response): 3.0 min on 4 vCPUs (Intel Xeon Platinum 8488C).", "pydefect, finite-size charge corrections, 17 runs: 2 to 4 s each on 4 vCPUs, summing to 39 s.", "Its runs, timed or not, include those on the perfect crystal, and any on an element, but not those behind its hull of competing phases."]}}